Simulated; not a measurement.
{"material": "amorphous SiO₂/largely crystalline HfO₂ with an oxide layer of 50% B and 50% Ce", "family": "dipole layers between amorphous silica and largely crystalline hafnia", "design": {"dopant": "B", "codopant": "Ce", "share": 50}, "added_cations_1e14_per_cm2": {"B": 3.63, "Ce": 3.63}, "method": "Learned potentials made this structure. NEP89 quenched the two films, and PET-MAD relaxed them, and then, with every mass set to 25 u, melted the middle of the stack at 5000 K, held it at 3200 K for 4.5 ps, cooled it to 1400 K in 9 ps and then to 100 K, and relaxed it. r²SCAN at 500 eV (PAW, Γ point, dipole correction) then relaxed it for up to 12 steps, towards 0.12 eV/Å. Atoms tagged 0 stayed where the potentials put them, and those tagged 2 moved as one body. The undoped stacks' and crystalline oxides' values were calculated beforehand in the DFT code, with the same PAW files. A threshold shift is the vacuum step of a blank, which is the same stack with a layer of HfO₂, less this stack's.", "check_against_measurements": "This method missed its check: for six elements, differences between mean shifts were 0.32 V off, where 0.25 was allowed and predicting no change gives 0.44. That supports a large change's direction, and not its size. The other quantities are unchecked. No measured shift was compared for B. No measured shift was compared for Ce.", "limits": "There is no silicon channel, gate metal or fixed charge, and the layer was put at the interface by hand. The potentials have no explicit long-range electrostatics. PET-MAD's energies favour large dipoles more than r²SCAN's do, so it probably exaggerates differences between layers. The slab's free faces can set its gap. The melt's height is fixed by an assumed volume for each oxide, which the added thickness mostly repeats.", "note": "This is one small glass. Its step scatters from glass to glass by 0.6 to 1.2 V, depending on the layer, so only the mean of many is a prediction. A state's shares are as the DFT code divides it among the atoms, and another division would give other shares.", "zero_of_the_shifts": "The blank only adds HfO₂ to HfO₂, which should shift nothing, yet its vacuum step lies 0.26 ± 0.05 V from that of the stack with no layer, for an unknown cause. So the zero of these shifts is unsure by about that much, and those from the blank were mostly more negative than the measured ones.", "threshold_shift_of_all_cells_V": {"mean": -0.518, "standard_error": 0.064, "cells": 124, "mean_from_the_stack_with_no_layer": -0.257}, "r2SCAN": {"vacuum_step_hafnia_less_silica_eV": -0.886, "slab_gap_eV": 1.462, "highest_filled_state_shares": {"Si": 0.0, "O": 0.95, "Hf": 0.04, "Ce": 0.0, "B": 0.0}, "lowest_empty_state_shares": {"Si": 0.0, "O": 0.03, "Hf": 0.0, "Ce": 0.97, "B": 0.0}, "threshold_shift_V": -0.533, "largest_force_left_eV_per_angstrom": 0.445, "dopants": {"B": {"effective_coordination_number": 2.98, "oxygen_bond_angstrom": 1.373, "share_of_its_oxygens_on_Si": 0.5, "share_of_its_oxygens_on_Hf": 0.42}, "Ce": {"effective_coordination_number": 4.33, "oxygen_bond_angstrom": 2.176, "share_of_its_oxygens_on_Si": 0.36, "share_of_its_oxygens_on_Hf": 0.43}}, "Si_O_Si_bridges": 42, "oxygens_on_one_Si": 12, "O_O_bonds": 0}, "structure_from_the_learned_potentials": {"cell_angstrom": [10.5, 10.5, 29.0], "elements": "Si O O Si Si Si Si O O Si Si O Si O O O O O O Si O O Si O O O O Si O Si O Si O O O O O O Si O O O Si O Si O Si Si O Si O Si Si O O Si O O O O O O O Si O Si O O O O O O O O O Hf Hf Hf O O O Hf O Hf O Hf O Hf Hf Hf O O O Hf O O Hf Hf O O Hf Hf O O O Hf O O Hf O O Hf O O O O O Hf Hf O O Hf O O Hf O O Hf Hf O O O O O O O O O O O Hf O O O O O Ce O O O O O B Ce O O O O B O Ce Ce B B O O", "tags": "0001100000110101011101100110010111110111010011111000110111100100101010101212122222122221221121121121212111221112112121221122122221112112112111221111111111111111111111", "positions_angstrom": [[0.76, 0.581, 5.858], [4.452, 4.374, 8.024], [8.65, 3.185, 6.747], [3.07, 1.589, 13.773], [9.709, 3.47, 10.33], [4.683, 7.5, 6.558], [5.706, 1.906, 5.951], [0.191, 9.733, 6.565], [2.17, 0.05, 5.206], [8.631, 1.666, 6.158], [6.246, 7.029, 10.572], [4.762, 7.33, 10.051], [9.533, 9.768, 7.708], [8.638, 6.887, 11.584], [4.379, 6.017, 5.945], [8.518, 2.723, 11.231], [1.183, 1.844, 6.784], [1.771, 0.252, 10.613], [5.874, 5.799, 11.588], [8.364, 1.262, 11.976], [5.341, 3.475, 5.686], [5.725, 10.123, 9.243], [4.323, 5.254, 11.916], [3.704, 10.429, 7.461], [3.813, 7.754, 7.914], [4.223, 4.622, 13.381], [0.64, 7.079, 11.943], [9.352, 4.511, 7.351], [2.787, 3.875, 6.048], [9.918, 6.028, 12.036], [4.206, 8.718, 5.567], [6.639, 4.376, 15.454], [10.292, 10.031, 9.1], [7.468, 5.354, 14.419], [7.005, 0.554, 11.373], [4.397, 10.256, 11.448], [7.197, 1.58, 5.408], [6.568, 8.533, 11.279], [3.248, 4.369, 9.15], [2.548, 2.796, 14.705], [8.646, 0.603, 7.401], [3.873, 4.252, 10.654], [1.56, 3.396, 6.995], [2.054, 3.38, 8.54], [3.339, 7.267, 9.338], [2.948, 1.889, 12.163], [2.149, 7.635, 11.777], [3.242, 0.84, 10.988], [2.328, 8.155, 10.23], [7.62, 7.162, 7.706], [9.89, 1.242, 5.165], [4.726, 0.668, 8.491], [5.894, 9.992, 10.862], [10.272, 4.602, 11.357], [8.622, 8.436, 7.703], [0.252, 0.595, 10.22], [7.166, 6.805, 9.242], [3.888, 1.472, 9.625], [2.149, 6.445, 14.868], [9.582, 4.357, 8.947], [0.354, 4.46, 6.716], [2.337, 8.861, 12.798], [4.675, 0.869, 5.231], [4.265, 4.461, 6.4], [9.642, 0.318, 11.396], [3.661, 10.243, 5.836], [2.583, 5.851, 9.14], [8.454, 5.859, 7.122], [9.692, 5.842, 13.676], [5.608, 1.663, 7.568], [0.122, 2.184, 9.916], [6.298, 7.531, 6.819], [2.386, 5.006, 19.998], [6.539, 1.503, 23.833], [7.519, 8.526, 20.126], [5.101, 1.502, 22.307], [6.371, 1.374, 17.896], [10.357, 4.998, 22.303], [6.214, 10.251, 22.02], [8.984, 4.996, 23.771], [3.688, 6.758, 21.827], [10.351, 1.502, 22.304], [7.686, 1.543, 19.5], [5.099, 8.503, 22.312], [3.686, 10.255, 21.824], [7.687, 10.25, 23.405], [8.946, 3.242, 21.819], [3.373, 6.779, 19.538], [7.689, 6.75, 23.405], [7.69, 3.247, 23.403], [4.733, 8.529, 20.17], [2.268, 3.257, 18.098], [3.728, 8.507, 23.785], [0.969, 4.93, 18.54], [7.595, 4.819, 19.619], [8.939, 6.752, 21.82], [3.718, 10.397, 19.695], [8.928, 10.076, 19.703], [1.287, 8.502, 23.832], [10.114, 5.007, 20.21], [2.437, 6.752, 23.409], [8.734, 3.198, 19.83], [6.222, 3.25, 22.012], [10.158, 1.495, 20.151], [10.067, 6.425, 18.081], [3.698, 3.248, 19.662], [0.973, 3.25, 22.012], [6.545, 4.998, 23.832], [9.505, 3.14, 16.287], [2.423, 1.549, 19.954], [2.175, 8.646, 19.4], [2.438, 3.25, 23.406], [0.54, 4.649, 16.337], [4.663, 1.372, 13.962], [0.966, 6.752, 22.019], [4.887, 6.913, 18.206], [0.964, 10.253, 22.018], [8.825, 6.726, 19.652], [2.434, 10.253, 23.409], [8.98, 8.502, 23.775], [7.798, 9.846, 17.928], [6.243, 8.482, 18.642], [3.73, 1.502, 23.781], [3.695, 3.248, 21.823], [6.095, 5.192, 18.242], [6.214, 6.753, 22.021], [1.293, 4.999, 23.832], [10.351, 8.503, 22.305], [5.106, 4.999, 22.308], [5.348, 5.081, 16.165], [10.064, 3.262, 18.307], [9.981, 8.381, 20.225], [8.936, 10.253, 21.818], [4.867, 5.082, 20.011], [4.9, 1.509, 20.193], [6.54, 8.501, 23.835], [8.102, 1.636, 16.662], [5.204, 10.242, 18.287], [1.287, 1.505, 23.833], [5.346, 3.176, 18.294], [1.014, 1.604, 18.478], [0.014, 8.799, 16.433], [3.733, 5.001, 23.777], [8.98, 1.497, 23.778], [0.227, 10.081, 18.602], [2.235, 6.337, 17.804], [0.402, 6.848, 16.019], [9.13, 3.662, 14.408], [3.226, 6.471, 11.985], [8.435, 0.781, 13.505], [7.62, 4.208, 16.783], [6.219, 3.026, 14.67], [5.484, 1.884, 14.936], [8.792, 8.839, 12.792], [7.386, 6.855, 18.142], [0.229, 9.372, 13.802], [2.38, 10.47, 17.998], [5.495, 1.309, 16.134], [8.734, 4.92, 14.133], [8.215, 8.701, 14.653], [3.147, 4.728, 15.294], [9.202, 10.342, 15.903], [1.54, 9.683, 13.567], [1.521, 9.554, 18.606], [0.194, 1.504, 16.467], [2.109, 0.311, 14.087]]}, "structure_after_r2SCAN": {"cell_angstrom": [10.5, 10.5, 29.0], "elements": "Si O O Si Si Si Si O O Si Si O Si O O O O O O Si O O Si O O O O Si O Si O Si O O O O O O Si O O O Si O Si O Si Si O Si O Si Si O O Si O O O O O O O Si O Si O O O O O O O O O Hf Hf Hf O O O Hf O Hf O Hf O Hf Hf Hf O O O Hf O O Hf Hf O O Hf Hf O O O Hf O O Hf O O Hf O O O O O Hf Hf O O Hf O O Hf O O Hf Hf O O O O O O O O O O O Hf O O O O O Ce O O O O O B Ce O O O O B O Ce Ce B B O O", "tags": "0001100000110101011101100110010111110111010011111000110111100100101010101212122222122221221121121121212111221112112121221122122221112112112111221111111111111111111111", "positions_angstrom": [[0.76, 0.581, 5.858], [4.452, 4.374, 8.024], [8.65, 3.185, 6.747], [3.47, 1.231, 13.896], [9.7, 3.423, 10.287], [4.683, 7.5, 6.558], [5.706, 1.906, 5.951], [0.191, 9.733, 6.565], [2.17, 0.05, 5.206], [8.631, 1.666, 6.158], [6.284, 6.974, 10.538], [4.809, 7.248, 10.014], [9.533, 9.768, 7.708], [8.809, 6.834, 11.948], [4.379, 6.017, 5.945], [8.473, 2.66, 11.123], [1.183, 1.844, 6.784], [1.79, 0.284, 10.742], [6.008, 5.716, 11.521], [8.262, 1.166, 11.754], [5.341, 3.475, 5.686], [5.676, 10.008, 9.121], [4.488, 5.126, 11.926], [3.704, 10.429, 7.461], [3.813, 7.754, 7.914], [4.578, 4.42, 13.356], [0.853, 6.802, 12.083], [9.352, 4.511, 7.351], [2.787, 3.875, 6.048], [10.061, 5.865, 12.192], [4.206, 8.718, 5.567], [7.158, 3.606, 15.479], [10.368, 10.022, 9.069], [7.911, 4.426, 14.282], [6.947, 0.568, 11.026], [4.426, 10.058, 11.362], [7.197, 1.58, 5.408], [6.643, 8.48, 11.208], [3.262, 4.348, 9.159], [3.232, 2.447, 14.912], [8.646, 0.603, 7.401], [3.92, 4.198, 10.649], [1.56, 3.396, 6.995], [2.054, 3.38, 8.54], [3.364, 7.236, 9.344], [3.322, 1.693, 12.326], [2.3, 7.467, 11.882], [3.33, 0.74, 11.042], [2.405, 8.063, 10.349], [7.62, 7.162, 7.706], [9.89, 1.242, 5.165], [4.726, 0.668, 8.491], [5.91, 9.885, 10.724], [10.265, 4.505, 11.342], [8.622, 8.436, 7.703], [0.29, 0.571, 10.221], [7.243, 6.773, 9.248], [3.92, 1.425, 9.673], [2.467, 5.874, 14.921], [9.582, 4.357, 8.947], [0.354, 4.46, 6.716], [2.424, 8.681, 12.92], [4.675, 0.869, 5.231], [4.265, 4.461, 6.4], [9.624, 0.272, 11.334], [3.661, 10.243, 5.836], [2.595, 5.828, 9.159], [8.454, 5.859, 7.122], [10.028, 5.298, 13.742], [5.608, 1.663, 7.568], [0.135, 2.148, 9.882], [6.298, 7.531, 6.819], [3.063, 4.215, 20.09], [7.248, 0.694, 23.887], [8.23, 7.716, 20.201], [5.81, 0.693, 22.361], [6.999, 0.624, 17.921], [11.065, 4.188, 22.357], [6.922, 9.442, 22.074], [9.693, 4.187, 23.825], [4.396, 5.948, 21.881], [11.06, 0.692, 22.358], [8.368, 0.75, 19.501], [5.807, 7.694, 22.366], [4.394, 9.446, 21.878], [8.395, 9.441, 23.459], [9.654, 2.433, 21.873], [4.102, 5.958, 19.592], [8.398, 5.94, 23.459], [8.398, 2.438, 23.457], [5.429, 7.736, 20.226], [2.922, 2.452, 18.202], [4.436, 7.698, 23.839], [1.676, 4.155, 18.588], [8.303, 3.992, 19.616], [9.648, 5.943, 21.874], [4.422, 9.592, 19.747], [9.65, 9.264, 19.782], [1.996, 7.693, 23.886], [10.808, 4.212, 20.258], [3.145, 5.943, 23.463], [9.424, 2.38, 19.886], [6.931, 2.441, 22.066], [10.856, 0.658, 20.18], [10.852, 5.732, 18.182], [4.37, 2.455, 19.722], [1.681, 2.44, 22.066], [7.254, 4.189, 23.886], [10.18, 2.367, 16.324], [3.117, 0.729, 20.02], [2.862, 7.806, 19.364], [3.147, 2.44, 23.46], [1.157, 3.903, 16.431], [4.949, 0.633, 14.135], [1.674, 5.942, 22.073], [5.639, 6.14, 18.291], [1.672, 9.444, 22.072], [9.551, 5.928, 19.719], [3.143, 9.444, 23.463], [9.688, 7.692, 23.829], [8.566, 9.005, 18.006], [6.964, 7.691, 18.714], [4.438, 0.693, 23.835], [4.403, 2.439, 21.877], [6.8, 4.418, 18.285], [6.923, 5.943, 22.075], [2.001, 4.19, 23.886], [11.059, 7.693, 22.359], [5.814, 4.19, 22.362], [6.023, 4.484, 16.241], [10.733, 2.489, 18.35], [10.704, 7.594, 20.281], [9.644, 9.443, 21.872], [5.567, 4.27, 20.044], [5.596, 0.721, 20.222], [7.248, 7.692, 23.889], [8.786, 0.894, 16.752], [5.926, 9.445, 18.35], [1.996, 0.696, 23.887], [5.991, 2.395, 18.265], [1.72, 0.82, 18.539], [0.833, 7.983, 16.186], [4.442, 4.191, 23.831], [9.688, 0.687, 23.832], [0.892, 9.234, 18.531], [3.124, 5.373, 17.819], [0.662, 5.964, 15.947], [9.836, 3.029, 14.455], [3.448, 6.374, 12.092], [8.147, 0.569, 13.235], [8.252, 3.45, 16.718], [6.439, 2.346, 14.803], [5.906, 1.086, 15.02], [8.768, 8.877, 12.933], [8.136, 6.064, 18.184], [0.311, 9.414, 13.804], [3.072, 9.69, 18.044], [6.253, 0.378, 16.095], [9.241, 4.185, 14.104], [8.581, 8.443, 14.864], [3.789, 4.398, 15.427], [9.944, 9.541, 16.211], [1.656, 9.576, 13.621], [2.216, 8.737, 18.589], [0.883, 0.766, 16.547], [2.28, 0.162, 14.142]]}, "run_times": ["melt and quench of 2 cells with the learned potential PET-MAD, 64 runs (166 atoms): 3,548 to 6,232 s each on 4 vCPUs (AMD EPYC, Intel Xeon).", "r²SCAN relaxation, 127 runs (166 atoms): 503 to 9,206 s each on 16 vCPUs (AMD EPYC, Intel Xeon).", "HSE06 single point, 4 runs (166 atoms): 653 to 1,732 s each on 16 vCPUs (AMD EPYC, Intel Xeon)."]}